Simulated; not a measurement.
{"property": "binding of a point defect to a dislocation", "host": "ZnO", "host_structure": "wurtzite", "dislocation": "threading edge (a-type) dislocation", "burgers_vector": "1/3⟨11-20⟩, 3.24 Å long", "line": "[0001]", "glide_plane": "{1-100}", "form": "8 ring (rings as seen along the line)", "defect": "interstitial Li", "series": ["Interstitials at the threading edge (a-type) dislocation (8 ring) in ZnO, by defect", "Interstitial Li at the dislocations of ZnO, by dislocation"], "definition": "The defect's energy in the perfect crystal less that at its best place found at the core, each over the same cell without it, so that a positive value means attraction. The defect is defined by the atoms added and removed, and may take any shape. The main value has the Fermi level at the middle of each method's own gap, and on each side the charge that HSE06 makes stable there, among those found. The cores' own bands keep their filling.", "cell": "A periodic cell of 680 atoms, 10.4 Å long along the line, has two straight dislocations of opposite sign. Each lies 18 Å from the nearest other, and the cell was strained to cancel its mean stress, except along the line. One dislocation takes the defect.", "method": "Plane-wave PAW DFT in our DFT code, at 0 K, with no vibrations or spin–orbit coupling. Every run has a cutoff of 330 eV (the middle of its fade, and below the program's default for many elements) and Gaussian smearing of 0.01 eV. r²SCAN relaxed the structures, at its own lattice. The values in HSE06 and a dielectric-dependent r²SCAN hybrid (23.0% exact exchange, which is 1/ε∞ in r²SCAN) are single points on those. Each supercell's energy follows our DFT code's search for lower electronic states, magnetic ones included. The reference is a perfect supercell of 672 atoms with the same length along the line. Forces are under 0.02 eV/Å, at the k-point (¼, ¼, ¼). Charged cells have Kumagai and Oba's correction, with r²SCAN's static permittivity (a mean of 9.1), and the two cells are aligned by the potential at the atoms farthest from the cores. A charge counts only where our own test finds its carriers bound to the defect, and not spread through the cell or along a core. A carrier that only a hybrid's own relaxation would trap is missed.", "search": "At the core the learned potential PET-MAD made 96 relaxations, from unlike hollows and other places and from random leaps. At each charge of the main search another learned potential relaxed 76 starts. In 96 more in all, the interstitial had changed places with a near atom. DFT relaxed 17 structures: the lowest of those, and at other charges its own lowest and some with a bond opened. The perfect crystal was searched likewise, with 2 in DFT.", "known_errors": "This kind of calculation missed its small check against measurements. In Si, r²SCAN binds neutral O 44% and neutral B 90% more strongly than measured, and neutral Au 53% more weakly, though measurements average over sites. A weaker check of sites, mostly against images of nitride alloys, passed with 9 of 10: in eight cases in GaN, AlN and diamond (four from one experiment) r²SCAN puts the solute on the observed side of the core, as its size alone would, and in GaN it picks the dislocation that gathers more Al, but not the one that gathers more Mg. Binding energies in other hosts, and the charge levels, are unchecked. In 15 repeats, a cell with 1.8 times the atoms changed r²SCAN's binding by 0.025 eV (3%) on average, and by up to 0.08 eV (20%) for a charged dopant in GaAs. In 5, a longer line changed it by 0.016 eV (1%) on average. In 29 random cases, two searches from different seeds, one twice as wide and neither with exchanges of atoms, gave main values within 0.05 eV in 25. For a vacancy and an interstitial in SiC they differed by 0.6 and 0.7 eV (19 and 66%). In 6 cases the energy at some charge differed by over 0.1 eV, so the other charges and the levels are less sure. On 67 bindings in 14 semiconductors, r²SCAN in VASP differed by 0.024 eV (2%) on average, and at most by 0.18 eV (43%), for Cu in InP. That leaves out five in which VASP ended in another spin state, and those in which it gave no value. In 58 tests of r²SCAN, PBEsol and RPBE on small cells, these settings gave forces within 0.5% of those at 600 eV with the default cores.", "doubts": ["Some of these results are doubtful; see the notes after them."], "charge": {"at_the_core": 1, "in_the_perfect_crystal": 1}, "binding_energy_eV": {"r²SCAN": 0.69, "HSE06": 0.77, "dielectric-dependent r²SCAN hybrid": 0.95}, "agreement": "All find attraction. They span 0.26 eV, or 32% of their mean size.", "by_charge": {"+3": {"r²SCAN at the core": "changes the other dislocation's bonds, probably by passing carriers to it", "r²SCAN in the perfect crystal": "not calculated"}, "+1": {"r²SCAN at the core": "3 O at 1.80–1.92 Å, 0.0 μB", "r²SCAN in the perfect crystal": "3 O at 1.92 Å, 0.0 μB", "binding_eV": {"r²SCAN": 0.69, "HSE06": 0.77}}, "0": {"r²SCAN at the core": "3 O at 1.89–1.90 Å, 1.0 μB, but not stable while the clean core is neutral, so the core itself may hold these carriers", "r²SCAN in the perfect crystal": "leaves electrons in a band"}, "−1": {"r²SCAN at the core": "3 O at 1.88–1.91 Å, 0.0 μB, but not stable while the clean core is neutral, so the core itself may hold these carriers", "r²SCAN in the perfect crystal": "not calculated"}, "−3": {"r²SCAN at the core": "leaves electrons in a band", "r²SCAN in the perfect crystal": "not calculated"}}, "charge_levels": {"about": "Transitions between the charges that count, in eV above the perfect crystal's valence edge, so with no shallow, hydrogen-like ones. HSE06 has only the charges that r²SCAN makes stable, or nearly so, in or near its gap, at the core or in the crystal. The core's are given only within the window in which the clean core stays neutral, as judged by the clean array's bands and by opening or forming a bond to trap two carriers, with like trials of one.", "r²SCAN": {"crystal's_gap": 1.26, "in_the_perfect_crystal": "none found", "window": [0.18, 1.19], "at_the_core": "none found", "binding_eV_with_the_Fermi_level_at_the_window's_ends": [0.69, 0.69]}, "HSE06": {"crystal's_gap": 2.54, "in_the_perfect_crystal": "none found", "window": [0.21, 2.45], "at_the_core": "none found", "binding_eV_with_the_Fermi_level_at_the_window's_ends": [0.77, 0.77]}}, "by_place": {"about": "r²SCAN's binding at each unlike place that it relaxed, with the charge +1 there and in the perfect crystal. It leaves out 1 where the defect didn't hold that charge or the other dislocation changed, which may be lower.", "columns": ["x from the core's middle (Å)", "y", "the clean site's volume (% over the crystal's)", "nearest atoms", "binding (eV)"], "rows": [[3.0, 1.3, 1.4, "3 O at 1.80–1.92 Å", 0.69], [0.2, 1.4, 3.7, "3 O at 1.84–2.19 Å", 0.69], [3.7, 2.9, 3.6, "3 O at 1.89–1.90 Å", 0.25]]}, "structures_in_r²SCAN": {"about": "Of the main states. Atoms are given in Å from the guest, with z along the line, and at the core y normal to {1-100}. The crystal's nearest neighbours are 1.97 Å apart. An interstitial's clean site is the six nearest atoms of the clean cell. A Löwdin charge depends on its basis, and suits only a comparison of the two places.", "clean_core": {"period_ang": 5.21, "in_5.21_ang_of_line": {"rings_of_3_4_5_or_7_atoms": {}, "atoms_without_their_four_usual_neighbours": {"O bonded to 3 Zn": 1, "Zn bonded to 3 O": 1}}, "shortest_and_longest_bonds_ang": {"Zn–O": [1.86, 2.1]}, "least_and_greatest_bond_angle_deg": [86, 135]}, "at_the_core": {"ang_from_the_core's_middle": 3.3, "side": "away from the extra half-plane (stretched)", "clean_site's_Voronoi_volume_percent_over_the_crystal's": 1.4, "electron's_potential_energy_at_the_clean_site_over_the_far_atoms'_eV": 0.04, "nearest_atoms": "3 O at 1.80–1.92 Å", "host_atoms_that_moved_over_0.3_bonds": 2, "Lowdin_charge_e": 0.68, "moment_added_to_the_cell_muB": 0.0, "charge_correction_eV": 0.05, "atoms": ["Li 0.00 0.00 0.00", "O 0.62 1.42 -0.91", "O -0.33 -1.48 -0.98", "O -1.21 0.19 1.47", "Zn -2.46 0.04 0.03", "Zn 2.36 0.68 -0.29", "O 2.04 0.61 1.68", "Zn 0.24 1.36 2.37", "Zn 1.25 -2.45 -0.34", "Zn -0.43 -1.49 2.33", "O 2.62 -1.18 -0.93", "O 1.15 -2.41 1.63", "Zn -1.65 -2.75 -0.35", "Zn 0.18 3.21 -0.26", "Zn -0.44 -1.41 -2.89", "Zn 0.64 1.53 -2.80"]}, "in_the_perfect_crystal": {"nearest_atoms": "3 O at 1.92 Å", "host_atoms_that_moved_over_0.3_bonds": 0, "Lowdin_charge_e": 0.67, "moment_added_to_the_cell_muB": 0.0, "charge_correction_eV": 0.05, "atoms": ["Li 0.00 0.00 0.00", "O 1.54 0.89 0.72", "O 0.00 -1.77 0.72", "O -1.54 0.89 0.72", "Zn 1.74 1.01 -1.31", "Zn 0.00 -2.01 -1.31", "Zn -1.74 1.01 -1.31", "Zn 0.00 1.98 1.48", "Zn 1.71 -0.99 1.49", "Zn -1.71 -0.99 1.48", "O 1.58 -0.91 -1.79", "O 0.00 1.83 -1.79", "O -1.58 -0.91 -1.79"]}}, "notes_on_the_results": {"doubts": ["Atoms over two bonds from the defect moved by up to 0.7 Å, so the core has shifted or been rebuilt, and the value holds for one defect in each 10 Å of line."]}, "run_times": ["r²SCAN relaxation of the host alone in the dipole's cell, with a search for lower electronic states, in our DFT code (680 atoms): 58 s on one H100.", "a search of a defect's sites and shapes, with the learned potential PET-MAD, 2 runs (672 to 680 atoms): 399 to 550 s each on 16 vCPUs (AMD EPYC).", "r²SCAN relaxation of the defect in the dipole's cell, with a search for lower electronic states, in our DFT code, 17 runs (681 atoms): 41 to 132 s each on one H100.", "relaxations with a learned potential, and not DFT, 12 runs (673 to 681 atoms): 5 to 72 s each on one shared H100.", "r²SCAN relaxation of the host after the guest has left, in the dipole's cell, with a search for lower electronic states, in our DFT code, 6 runs (680 atoms): 45 to 61 s each on one H100.", "HSE06 single point of the defect in the dipole's cell, with a search for lower electronic states, in our DFT code, 2 runs (681 atoms): 88 to 91 s each on one H100.", "HSE06 single point of the host alone in the dipole's cell, with a search for lower electronic states, in our DFT code (680 atoms): 89 s on one H100.", "r²SCAN relaxation of carriers that the clean core traps, in the dipole's cell, with a search for lower electronic states, in our DFT code, 9 runs (680 atoms): 41 to 124 s each on one H100.", "dielectric-dependent r²SCAN hybrid single point of the defect in the dipole's cell, with a search for lower electronic states, in our DFT code (681 atoms): 116 s on one H100.", "dielectric-dependent r²SCAN hybrid single point of the host alone in the dipole's cell, with a search for lower electronic states, in our DFT code (680 atoms): 114 s on one H100.", "r²SCAN relaxation of the host alone in the perfect supercell, with a search for lower electronic states, in our DFT code (672 atoms): 620 s on 32 vCPUs (AMD EPYC).", "r²SCAN relaxation of the defect in the perfect supercell, with a search for lower electronic states, in our DFT code, 2 runs (673 atoms): 38 to 43 s each on one H100.", "HSE06 single point of the defect in the perfect supercell, with a search for lower electronic states, in our DFT code (673 atoms): 85 s on one H100.", "HSE06 single point of the host alone in the perfect supercell, with a search for lower electronic states, in our DFT code (672 atoms): 86 s on one H200.", "dielectric-dependent r²SCAN hybrid single point of the defect in the perfect supercell, with a search for lower electronic states, in our DFT code (673 atoms): 108 s on one H100.", "dielectric-dependent r²SCAN hybrid single point of the host alone in the perfect supercell, with a search for lower electronic states, in our DFT code (672 atoms): 106 s on one H200."]}